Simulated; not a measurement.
{"formula": "Ag3PSe4", "space_group": "P-43n", "property": "spin–orbit splittings at the band edges", "method": {"name": "r²SCAN with spin–orbit coupling", "program": "dft", "known_error": "In our tests on 11 semiconductors with no atom heavier than tellurium, r²SCAN's split-off energies were typically 5% under the measured ones (in Carrier and Wei, arXiv:cond-mat/0403409), while its gaps are usually too narrow, and its spin splittings have had only one test against measurement (Sakano et al., arXiv:1205.3005)."}, "notes": ["The bands, and so the gap, were made self-consistent with spin–orbit coupling, with no atom moved.", "The remaining notes are on the crystal's structure and ground state.", "r²SCAN puts Cu's and Ag's filled d levels too high, so such a compound's gap is typically 0.6 to 1.1 eV too narrow, and can close."], "structure": {"cell": {"a": 7.259}, "sites": [["Ag", "6c", 0.25, 0.5, 0], ["P", "2a", 0, 0, 0], ["Se", "8e", 0.1773, 0.1773, 0.1773]], "relaxed_in": "r²SCAN", "starting_structure": "a calculated one from the Open Quantum Materials Database"}, "values": {"r²SCAN_gap_without_the_coupling_eV": 0.41, "r²SCAN_gap_with_the_coupling_eV": 0.36, "valence_top_at": "Γ", "conduction_bottom_at": "Γ", "valence_split_off_energy_eV": 0.15, "valence_spin_splitting_meV": 0, "conduction_spin_splitting_meV": 0, "conduction_spin_splitting_coefficient_α_eV_Å": "under 0.05"}, "ground_state": {"method": "r²SCAN", "program": "dft", "energy_above_hull_meV_per_atom": 31, "magnetic_order": "none"}, "notes_on_the_results": {"notes": ["Without the coupling, the valence edge at Γ is a threefold level. With it, the edge there is fourfold, counting spins, and a twofold level lies 155 meV lower, which is the split-off energy.", "Without the coupling, the conduction edge isn't a threefold level that lies clear of the other bands, so it gets no split-off energy.", "Spins at the valence edge: the band's two branches lie within 1 meV of each other. At Γ the level is fourfold, or nearly, so no one linear coefficient describes it. In the directions that were tried, a step of 0.004 Å⁻¹ parts the two levels nearest the gap as an α of up to 0.06 eV Å would, which doesn't count.", "Spins at the conduction edge: the band's two branches lie within 1 meV of each other. Near Γ they have no splitting that is linear in k, or one with a coefficient under 0.05 eV Å.", "The remaining notes are on the crystal's structure and ground state.", "Another structure of this formula, one from the Materials Project in space group Pmn2_1, lies 28 meV per atom below the crystal."]}, "run_times": {"this_property": ["r²SCAN+SOC single point with band energies (16 atoms, 54 k-points, with a search for the band edges over many further k-points): 67 s on 16 vCPUs (AMD EPYC)."]}}